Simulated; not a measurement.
{"formula": "Pb(OH)Br", "space_group": "Pnma", "property": "band gap under pressure", "method": {"name": "r²SCAN, from cells of slightly less and more volume with the shape and atoms relaxed, at 0 K", "program": "dft", "known_error": "In our tests of r²SCAN on nine mostly stiff crystals without moments, the gap's dE/d ln V was on average 1.0 eV from the measured one and its dE/dP 7 meV per GPa, though a soft crystal's error per GPa can be many times that."}, "notes": ["The slopes leave out spin–orbit coupling, which can change them.", "The remaining notes are on the crystal's structure and ground state.", "The gap in r²SCAN is typically 20 to 30% too narrow, by our tests.", "With spin–orbit coupling a gap in r²SCAN is usually too narrow, so it needn't be nearer the real one than the gap without."], "caution": "Some of these results are doubtful; see the notes after them.", "values": {"gap_slope_with_pressure_meV_per_GPa": -14.7, "gap_slope_with_log_volume_eV": 0.44, "least_direct_gap_slope_with_log_volume_eV": 0.05, "hydrostatic_bulk_modulus_GPa": 30.1}, "structure": {"cell": {"a": 7.447, "b": 4.11, "c": 10.078}, "sites": [["Pb", "4c", 0.1954, 0.25, 0.0822], ["O", "4c", 0.3794, 0.25, 0.4612], ["H", "4c", 0.3018, 0.25, 0.3842], ["Br", "4c", 0.4418, 0.25, 0.8187]], "relaxed_in": "r²SCAN", "starting_structure": "a calculated one from the Materials Project"}, "ground_state": {"method": "r²SCAN", "program": "dft", "energy_above_hull_meV_per_atom": 0, "band_gap_eV": 3.61, "band_gap_with_spin_orbit_eV": 3.25, "magnetic_order": "none"}, "notes_on_the_results": {"notes": ["With 2% less and more volume (steps of 0.02 in ln V), and the shape and atoms relaxed, the pressure changes by +0.64 and −0.56 GPa, which is a bulk modulus of 30.1 GPa. Each 1% of volume changes a by 0.36%, b by 0.25% and c by 0.39%.", "The r²SCAN gap changes by −9 meV when squeezed and by +9 meV when stretched, so dE/d ln V is 0.44 eV and dE/dP is −14.7 meV per GPa.", "The least direct gap changes by −1 meV when squeezed and by +1 meV when stretched, so its dE/d ln V is 0.05 eV and its dE/dP is −1.6 meV per GPa.", "A slope of under 1 eV in the volume is within the method's error, so even its sign is unsure."]}, "run_times": {"this_property": ["r²SCAN relaxation in a fixed cell, 8 runs (16 atoms, 120 k-points): from 6 s (1 step) to 15 s (4 steps) on 16 vCPUs, summing to 85 s.", "r²SCAN single point with band energies, 3 runs (16 atoms, 36 k-points, bands at 43 k-points): 5 to 7 s each on 16 vCPUs (AMD EPYC), summing to 18 s.", "Together these used 27 vCPU-minutes."]}}